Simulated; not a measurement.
{"formula": "MnFeCo6", "space_group": "Amm2", "property": "electric field gradients and quadrupole couplings", "method": {"name": "r²SCAN", "program": "dft", "known_error": "In our tests on 74 crystals, none a known magnet or with a U, 83 quadrupole couplings lay typically 10% from the measured ones, but small ones can be far off, and in four salts with nearly degenerate d orbitals Fe's Mössbauer splittings were mostly 1.6 to 3 times too large."}, "notes": ["The gradients are for atoms at rest. Vzz is the tensor's principal value of largest size. A coupling is the size of eQVzz/h, for the isotope's tabulated quadrupole moment Q (Stone, IAEA, INDC(NDS)-0833, 2021). A site's number counts its element's sites in the structure's order.", "The gradients are those of the magnetic state, whose order, uneven filling of the orbitals or slight distortion can give a site a gradient or an asymmetry that the structure's symmetry forbids. Where it makes a site's atoms differ, the largest is given. An NQR line leaves out the hyperfine field of that order, which would split it.", "The remaining notes are on the crystal's structure and ground state.", "r²SCAN puts the magnetic metals Cr, Fe and Co too low in energy beside many of their compounds, so one that has been made can seem unstable, most of all where that element is among its competing phases.", "r²SCAN can give a metal moments that are too large, or that the real one lacks, and can choose the wrong order."], "caution": "Some of these results are doubtful; see the notes after them.", "values": {"sites": {"Mn": {"Vzz_1e21_V_per_m2": -0.15, "asymmetry": 0.0, "isotope": "55Mn", "quadrupole_coupling_size_MHz": 1.17, "highest_NQR_line_MHz": 0.35}, "Fe": {"Vzz_1e21_V_per_m2": 0.78, "asymmetry": 0.81}, "Co1": {"Vzz_1e21_V_per_m2": -1.5, "asymmetry": 0.21, "Vzz_axis": "along b", "isotope": "59Co", "quadrupole_coupling_size_MHz": 15.2, "highest_NQR_line_MHz": 3.24}, "Co2": {"Vzz_1e21_V_per_m2": -0.62, "asymmetry": 0.35, "Vzz_axis": "along a", "isotope": "59Co", "quadrupole_coupling_size_MHz": 6.34, "highest_NQR_line_MHz": 1.34}, "Co3": {"Vzz_1e21_V_per_m2": -2.26, "asymmetry": 0.6, "Vzz_axis": "towards a neighbouring Mn", "isotope": "59Co", "quadrupole_coupling_size_MHz": 22.9, "highest_NQR_line_MHz": 4.73}, "Co4": {"Vzz_1e21_V_per_m2": 1.64, "asymmetry": 0.13, "Vzz_axis": "towards a neighbouring Co", "isotope": "59Co", "quadrupole_coupling_size_MHz": 16.6, "highest_NQR_line_MHz": 3.56}}}, "structure": {"cell": {"a": 4.004, "b": 5.676, "c": 7.995}, "sites": [["Mn", "2a", 0, 0, 0], ["Fe", "2b", 0.5, 0, 0.2492], ["Co", "2a", 0, 0, 0.5029], ["Co", "2b", 0.5, 0, 0.7514], ["Co", "4d", 0, 0.2493, 0.25], ["Co", "4e", 0.5, 0.2436, 0.5016]], "relaxed_in": "r²SCAN", "starting_structure": "a calculated one from the Alexandria database"}, "ground_state": {"method": "r²SCAN", "program": "dft", "energy_above_hull_meV_per_atom": 10, "magnetic_order": "ferromagnetic"}, "notes_on_the_results": {"notes": ["By Löwdin's projections, Co1's d orbitals hold 7.68 electrons, and dxy + dx²−y² − (dxz + dyz)/2 − dz² is −0.03, with z along the axis of Vzz; Co3's d orbitals hold 7.76 electrons, and dxy + dx²−y² − (dxz + dyz)/2 − dz² is −0.10, with z along the axis of Vzz; Co4's d orbitals hold 7.75 electrons, and dxy + dx²−y² − (dxz + dyz)/2 − dz² is +0.06, with z along the axis of Vzz. These counts move charge from anions to cations, so they compare only between sites with like neighbours, and to about 0.03 electron. A positive imbalance makes Vzz more positive, but uneven p orbitals, which aren't counted, often outweigh it.", "At Mn and Fe, a coarser mesh of k-points may change the gradient by up to a quarter, or by 0.04 × 10²¹ V/m² where it is small.", "Where the asymmetry is near 1, Vzz's sign and axis say little."]}, "run_times": {"this_property": ["r²SCAN single point with electric field gradients, 2 runs (8 atoms, spin-polarised): 2.0 min (1,936 k-points) and 4.1 min (4,500 k-points) on 16 vCPUs (AMD EPYC).", "r²SCAN single point (8 atoms, 864 k-points, spin-polarised): 91 s on 16 vCPUs (AMD EPYC).", "Together these used 2.0 vCPU-hours."]}}